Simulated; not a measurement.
{"formula": "WRu5Si4", "space_group": "P4/mmm", "property": "relaxed structure and formation energy", "method": {"name": "r²SCAN", "program": "dft", "known_error": "On alloys and other crystals with few anions or none in our tests, it missed measured formation enthalpies by 0.05 eV per atom and volumes by 1.5% on average. Its competing phases and elements may have used one too. Put on one zero, their energies agreed within 0.13 meV per atom in nine of ten, but about one magnetic run in fifty ended in another state."}, "notes": ["A learned potential took the relaxation's first steps, and DFT finished it. No distortion of lower symmetry was looked for, except any that an order of spins or orbitals brings, so the crystal may be unstable against one.", "The values with spin–orbit coupling rest on a further run, with no atom moved. All the others leave it out.", "The hull is built from a list of measured and predicted phases of these elements, in the same method. Most of those were relaxed by a learned potential and then loosely by DFT, which in a few left the potential's cell as it was.", "In our tests the cohesive energies of 22 transition metals missed by 0.4 eV per atom on average, and a compound carries its elements' errors in proportion.", "The states at the Fermi level are averaged over about 0.1 eV.", "A label such as Ru1 counts that element's sites, in the structure's order.", "The formation energy is relative to bcc W, hcp Ru and diamond Si.", "Our list of phases has no other structure of this formula, so none was compared."], "structure": {"cell": {"a": 2.882, "c": 15.391}, "sites": [["W", "1a", 0, 0, 0], ["Ru", "1d", 0.5, 0.5, 0.5], ["Ru", "2h", 0.5, 0.5, 0.1224], ["Ru", "2h", 0.5, 0.5, 0.3111], ["Si", "2g", 0, 0, 0.2109], ["Si", "2g", 0, 0, 0.4041]], "relaxed_in": "r²SCAN", "before_relaxation": {"source": "a calculated one from the Alexandria database", "space_group": "P4/mmm", "cell": {"a": 2.909, "c": 15.473}, "sites": [["W", "1a", 0, 0, 0], ["Ru", "1d", 0.5, 0.5, 0.5], ["Ru", "2h", 0.5, 0.5, 0.1217], ["Ru", "2h", 0.5, 0.5, 0.3107], ["Si", "2g", 0, 0, 0.2107], ["Si", "2g", 0, 0, 0.4038]]}}, "values": {"formation_energy_eV_per_atom": -0.543, "energy_above_hull_meV_per_atom": 2, "cohesive_energy_eV_per_atom": 6.36, "band_gap_eV": 0.0, "states_at_fermi_level_per_eV_per_atom": 0.25, "unenhanced_sommerfeld_coefficient_mJ_per_K2_per_mol_of_atoms": 0.59, "density_g_per_cm3": 10.41, "volume_Å3_per_atom": 12.78, "magnetic_order": "none", "formation_energy_with_spin_orbit_eV_per_atom": -0.538, "band_gap_with_spin_orbit_eV": 0.0, "states_at_fermi_level_with_spin_orbit_per_eV_per_atom": 0.25, "dimensions_of_bonding": 3, "is_polar": false, "nearest_neighbours_Å": {"Ru–Si": 2.45, "W–Ru": 2.78}, "neighbours": {"W": "8 Ru at 2.78 Å and 4 W at 2.88 Å", "Ru1": "8 Si at 2.52 Å and 6 Ru (4 at 2.88 and 2 at 2.91 Å)", "Ru2": "4 Si at 2.45 Å, 4 W at 2.78 Å and 5 Ru (4 at 2.88 and 1 at 2.90 Å)", "Ru3": "8 Si (4 at 2.49 and 4 at 2.56 Å) and 6 Ru (4 at 2.88, 1 at 2.90 and 1 at 2.91 Å)", "Si1": "8 Ru (4 at 2.45 and 4 at 2.56 Å) and 4 Si at 2.88 Å", "Si2": "8 Ru (4 at 2.49 and 4 at 2.52 Å) and 6 Si (4 at 2.88, 1 at 2.95 and 1 at 2.97 Å)"}, "shortest_distances_of_other_pairs_Å": {"W–Si": 3.25}, "lowest_mixture_of_other_formulas": [{"formula": "WRu3Si2", "space_group": "P4/mmm", "share_of_atoms": 0.6, "formation_energy_eV_per_atom": -0.468, "structure_is_from": "Alexandria"}, {"formula": "RuSi", "space_group": "P2_13", "share_of_atoms": 0.4, "formation_energy_eV_per_atom": -0.66, "structure_is_from": "the Materials Project"}], "energy_above_that_mixture_meV_per_atom": 2}, "notes_on_the_results": {"notes": ["The relaxed crystal is itself among the listed phases, one from Alexandria.", "No lower state came from starting with parallel or opposed spins."]}, "run_times": {"relaxation_and_ground_state": ["The learned potential PET-MAD, first guess at the structure, which DFT may not use (10 atoms): 11 s on 4 vCPUs (AMD EPYC).", "r²SCAN single point, 9 runs: from 8 s (10 atoms, 288 k-points, light settings) to 30 s (20 atoms, 144 k-points, spin-polarised, light settings) on 4 vCPUs (AMD EPYC), summing to 2.6 min.", "r²SCAN single point (20 atoms, 144 k-points, spin-polarised, light settings): 15 s on 16 vCPUs (AMD EPYC).", "r²SCAN relaxation (10 atoms, 324 k-points, 5 steps): 16 s on 4 vCPUs (AMD EPYC).", "r²SCAN single point with band energies (10 atoms, 392 k-points, bands at 175 k-points): 8 s on 16 vCPUs (AMD EPYC).", "r²SCAN single point with density of states (10 atoms, 162 k-points, 1,296-point k-mesh for the density of states): 16 s on 4 vCPUs (AMD EPYC).", "r²SCAN+SOC single point with density of states (10 atoms, 162 k-points, 1,296-point k-mesh for the density of states): 25 s on 16 vCPUs (AMD EPYC).", "Together these used 26 vCPU-minutes."]}}